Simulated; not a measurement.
{"formula": "Sc2CoNi", "space_group": "P4/mmm", "property": "magnetocrystalline anisotropy and orbital moments", "method": {"name": "r²SCAN with spin–orbit coupling, in the projected form, by second variation, summed by tetrahedra", "program": "dft", "known_error": "On 20 ferromagnetic metals in our tests, given their measured structures and orders, it had the measured easy direction for 16 and the anisotropy constant within a factor of two for 10, but another order can reverse its sign. r²SCAN has no unique form for spins that can tilt. On 60 random magnets with small cells, in the DFT code but with smearing, older PAW data and coarser k-meshes, the spin–orbit part in its multicollinear form, which we trust less, differed from the projected form's by a median of 21%, and had the other sign for 6. In the projected form, second variation came within 10% of self-consistent runs for 56 of the 58 of those that had both."}, "notes": ["The anisotropy is for 0 K, and includes the dipolar energy. We haven't tested the orbital moments against measurements.", "The remaining notes are on the crystal's structure and ground state.", "r²SCAN can give a metal moments that are too large, or that the real one lacks, and can choose the wrong order."], "structure": {"cell": {"a": 3.158, "c": 6.25}, "sites": [["Sc", "2g", 0, 0, 0.2473], ["Co", "1c", 0.5, 0.5, 0], ["Ni", "1d", 0.5, 0.5, 0.5]], "relaxed_in": "r²SCAN", "starting_structure": "a calculated one from the Alexandria database"}, "values": {"anisotropy_constant_MJ_per_m3": -0.049, "anisotropy_energy_meV_per_magnetic_atom": -0.019, "easy_plane_at_right_angles_to": "c", "direction_is_clear_of_the_k_point_error": true, "spin_magnetisation_T": 0.14, "orbital_moments_μB": {"spins along c": {"Sc": -0.006, "Co": 0.042, "Ni": 0.013}, "spins along a": {"Sc": -0.006, "Co": 0.045, "Ni": 0.019}}}, "ground_state": {"method": "r²SCAN", "program": "dft", "energy_above_hull_meV_per_atom": 0, "magnetic_order": "ferromagnetic"}, "notes_on_the_results": {"notes": ["Spin–orbit coupling is added to the collinear state by second variation. In r²SCAN the spin moments within atomic spheres are Sc −0.18, Co 1.30, Ni 0.31 μB. The magnetic atoms are taken to be those of Co.", "The spins lie in the plane at right angles to c. Along c they cost 0.0190 meV per magnetic atom more, so K = −0.049 MJ/m³, to within about 0.003 from the k-points and how they are summed.", "In meV per magnetic atom, the energy along a less that along c is made of −0.0178 from spin–orbit coupling in second variation with smearing, +0.0013 from removing the smearing and −0.0026 from the dipolar fields between the atoms (without a sample's shape). Half the change in each element's spin–orbit energy is Sc −0.0015, Co −0.0316, Ni +0.0154. That splits what two elements cause together equally between them, and would add up to the first part if second order were exact.", "Orbital moments are means over a site's atoms, projected on orthogonalised (Löwdin) atomic orbitals, in second variation, and positive where parallel to the atom's spin.", "The anisotropy field 2|K|/M would be 0.85 T, but no field, magnetic hardness or energy product is given as a value where μ₀M is under 0.2 T.", "The dipolar part is summed over the spin density of the run without spin–orbit coupling. It leaves out each atom's field on itself, taking an atom to be all the points that lie nearest to it. With touching spheres as the atoms, it would be −0.0022 meV per magnetic atom, in place of −0.0026.", "In its projected form, r²SCAN sees the spin density only along the direction that is being tested, so a tilt of the spins away from that direction has no exchange field.", "The finest k-mesh has 4,608 points. The directions' energies are summed on it by tetrahedra, which have no smearing but converge more slowly with the k-mesh. The density, the spin and orbital moments and the elements' shares have a Gaussian smearing of 0.1 eV. The PAW data and the cutoff, of 561 eV, are the defaults of the DFT code."]}, "run_times": {"this_property": ["r²SCAN single point (4 atoms, 576 k-points, spin-polarised): 39 s on 4 vCPUs (Intel Xeon).", "NumPy and SciPy, dipolar sum over the spin density: 33 s on 4 vCPUs (Intel Xeon).", "r²SCAN single point with force-theorem magnetic anisotropy, continued from the converged state (4 atoms, 576 k-points, 4,608-point k-mesh for the non-self-consistent bands, spin-polarised): 1.8 min on 4 vCPUs (Intel Xeon).", "Together these used 12 vCPU-minutes."]}}